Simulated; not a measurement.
{"formula": "Co3Mn3Sb2O16", "space_group": "P1", "property": "effective masses", "method": {"name": "r²SCAN+U without spin–orbit coupling or phonons, as the bare bands' conductivity masses, averaged over each edge's carriers at 300 K", "program": "The DFT code and BoltzTraP2 26.3.1"}, "notes": ["A carrier's mass is the harmonic mean over directions.", "The distance to the next band is the least at one k-point, among the states within 0.1 eV of the edge.", "Spin–orbit coupling on its heavy atoms can change the masses markedly.", "The moments are held in their order, which a real crystal may have lost at 300 K. Another order, even of nearly the same energy, can halve or double a heavy mass.", "Values are capped at 50 mₑ. A heavier mass is only rough, and the interpolation's noise can make it far too light.", "These masses can depend strongly on the U, and with the same U two codes differed by a quarter in one of our tests. Real carriers in such a crystal may hop as small polarons, which are left out.", "The remaining notes are on the crystal's structure and ground state.", "In our tests on oxides, the gap in r²SCAN with a U missed measured ones by 0.5 eV on average, and was about as often too wide as too narrow.", "r²SCAN+U can choose the wrong magnetic order, or give one to a crystal that really has none."], "caution": "Some of these results are doubtful; see the notes after them.", "values": {"electron_mass_mₑ": "over 50", "electron_masses_by_direction_mₑ": {"at 5° from b": 23, "at 6° from the normal to the bc plane": "over 50", "at 3° from the normal to the ab plane": "over 50"}, "electron_density_of_states_mass_mₑ": 16, "effective_density_of_conduction_states_at_300_K_per_cm3": 1.7e+21, "distance_to_the_next_conduction_band_of_its_spin_eV": 0.07, "hole_mass_mₑ": 23, "hole_masses_by_direction_mₑ": {"along b": 11, "at 15° from the normal to the bc plane": 29, "at 15° from the normal to the ab plane": "over 50"}, "hole_density_of_states_mass_mₑ": 13, "effective_density_of_valence_states_at_300_K_per_cm3": 1.2e+21, "distance_to_the_next_valence_band_of_its_spin_eV": 0.05}, "structure": {"cell": {"a": 5.662, "b": 5.669, "c": 9.088, "alpha": 89.96, "beta": 89.72, "gamma": 60.03}, "sites": [["Co", "1a", 0, 0, 0], ["Co", "1a", -0.0006, 0.4942, 0.0007], ["Co", "1a", 0.1709, 0.6641, 0.5003], ["Mn", "1a", 0.496, 1, -0.0013], ["Mn", "1a", 0.6647, 0.6655, 0.4987], ["Mn", "1a", 0.6654, 0.1685, 0.4985], ["Sb", "1a", 0.157, 0.1718, 0.7234], ["Sb", "1a", 0.4906, 0.5062, 0.2206], ["O", "1a", 0.147, 0.6762, 0.1138], ["O", "1a", 0.1626, 0.1612, 0.103], ["O", "1a", 0.3139, 0.8628, 0.8781], ["O", "1a", 0.316, 0.3124, 0.8771], ["O", "1a", 0.3511, 0.3487, 0.3768], ["O", "1a", 0.3507, 0.8003, 0.3778], ["O", "1a", 0.502, 0.9978, 0.6118], ["O", "1a", 0.503, 0.4977, 0.6046], ["O", "1a", 0.6665, 0.6738, 0.1129], ["O", "1a", 0.6668, 0.1586, 0.1116], ["O", "1a", 0.7995, 0.35, 0.376], ["O", "1a", 0.8324, 0.8335, 0.3994], ["O", "1a", 0.8349, 0.8343, 0.9021], ["O", "1a", 0.862, 0.3124, 0.8812], ["O", "1a", 0.9893, 0.5126, 0.6142], ["O", "1a", 0.991, 0.9972, 0.6131]], "relaxed_in": "r²SCAN+U (U = 2.3 eV on Co and 1.7 eV on Mn)", "starting_structure": "a calculated one from the Materials Project"}, "ground_state": {"method": "r²SCAN+U", "program": "dft", "energy_above_hull_meV_per_atom": 85, "magnetic_order": "antiferromagnetic"}, "notes_on_the_results": {"notes": ["Electrons: 22.9 mₑ at 5° from b, 93 at 6° from the normal to the bc plane and 270 at 3° from the normal to the ab plane, with a harmonic mean of 52. Their density-of-states mass, with all bands and valleys, is 16.5 mₑ. At the edge's own wavevector, the next band of its spin lies 0.20 eV higher. Among the states within 0.1 eV of the edge, that vertical distance falls to about 0.07 eV.", "Holes: 11.4 mₑ along b, 28.7 at 15° from the normal to the bc plane and 94 at 15° from the normal to the ab plane, with a harmonic mean of 22.5. Their density-of-states mass, with all bands and valleys, is 13.4 mₑ. At the edge's own wavevector, the next band of its spin lies 0.15 eV lower. Among the states within 0.1 eV of the edge, that vertical distance falls to about 0.05 eV.", "The gap of these bands, 1.48 eV, is well under HSE06's, 2.58, but HSE06 can overstate the gaps of such compounds, so either may be the nearer.", "The magnetic cell is twice as large as the crystal's primitive cell. That folds the bands, so the next band can be the same one, brought from another wavevector.", "The remaining notes are on the crystal's structure and ground state.", "The crystal's structure is within 0.1 Å of space group Cm."], "on_the_method": {"known_error": "We have no test on magnets or on bands as narrow as its electrons' and holes', whose masses depend strongly on the functional and the U, and whose real carriers often hop as small polarons."}}, "run_times": {"this_property": ["r²SCAN+U single point with band energies, 8 runs (48 atoms, 84 k-points, spin-polarised): from 72 s (bands at 2 k-points) to 5.7 min (bands at 160 k-points) on 16 vCPUs (AMD EPYC), summing to 33 min.", "BoltzTraP2, band interpolation and Boltzmann transport (48 atoms, 26 bands, 296 irreducible k-points): 5 s on 4 vCPUs (AMD EPYC).", "Together these used 8.7 vCPU-hours."]}}